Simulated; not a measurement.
{"material": "amorphous Zr₀.₉Ba₀.₁O₁.₉ on 4H-SiC", "family": "amorphous insulators on GaN and silicon carbide", "design": {"channel": "4H-SiC", "host": "Zr", "guest": "Ba", "share": 0.1, "nitrogen": 0}, "what": "one cell of amorphous Zr₀.₉Ba₀.₁O₁.₉", "formula": "Ba3Zr31O65", "method": "Quenched from the melt with the learned potential PET-MAD, which also gave the vibrations, and relaxed with its cell in r²SCAN (our DFT code). The gap with vibrations is from one snapshot, so its difference from the gap at rest is noisy. A gap is at Γ. It passes over one filled level for every 20 anions, and up to as many empty ones that are spread over fewer than ten atoms. The optical permittivity is from r²SCAN in VASP.", "check_against_measurements": {"summary": "Barriers for holes were compared with 18 photoemission values from three groups, mostly of simple oxides on GaN. A change of insulator within one group's values was 0.63 eV off, against 1.03 eV for predicting no change, but among the metal oxides alone it was hardly better than predicting no change. Barriers for electrons failed the same check (1.6 eV off, no better than no change), and oxynitrides, the interface's own dipole and the other properties are unchecked.", "properties": {"barrier for holes": {"bar": "missed, with an error in a change of 0.63 eV, where 0.5 was allowed and predicting no change gives 1.03", "least_change_taken_as_resolved": "0.65 eV"}}, "failed": {"barrier for electrons": "an error in a change of 1.63 eV, against a bar of 0.50 and 1.60 for predicting no change"}}, "known_limit": "Against 12 measured cases on GaN and SiC, ten of this method's conduction edges were within about 0.8 eV, as often high as low. MgO's was about 3 eV too low, and that of an oxide of Al and Ti 1.5 eV too high. So a change in the barrier for electrons between insulators was no better than predicting none.", "caveats": ["By our own rule, a cell is partly crystallised if its cations' strongest Bragg peak is over half a perfect crystal's. Glassy ones have 0.15 to 0.4 of it, and some lie between.", "The hybrid's gaps of these glasses can miss those of real films by about 2 eV either way. Silica's is 9.9 eV against a measured 8.9 (Afanas'ev and Stesmans, 2000), and MgO's barriers on GaN are 2.3 eV for holes and 0.1 for electrons, against a measured 1.2 and 2.8 (Supardan and colleagues, 2019)."], "quench_ps": 13.8, "partly_crystallised": false, "density_g_cm3": 5.299, "optical_permittivity_zz": 4.387, "gap_ev": {"r2scan": 4.218, "hse06": 5.287, "dielectric_dependent_pbe0": 5.844, "dielectric_dependent_pbe0_with_vibrations": 5.704}, "cations": {"Ba": {"anions_around": 5.667, "median_bond_angstrom": 2.781}, "Zr": {"anions_around": 6.516, "median_bond_angstrom": 2.131}}, "largest_force_left_ev_angstrom": 0.043, "structure_from_learned_potential": {"lattice_angstrom": [[11.04, 0.0, 0.0], [0.0, 11.04, 0.0], [0.0, 0.0, 11.04]], "sites_fractional": [["Ba", 0.874, 0.3928, 0.4449], ["O", 0.669, 0.6415, 0.1426], ["O", 0.7017, 0.4025, 0.648], ["O", 0.9436, 0.205, 0.1965], ["Zr", 0.5528, 0.8042, 0.1375], ["Zr", 0.158, 0.6493, 0.4874], ["Zr", 0.178, 0.9441, 0.6663], ["Zr", 0.587, 0.0107, 0.6046], ["O", 0.5055, 0.9566, 0.2416], ["O", 0.3199, 0.6321, 0.8577], ["O", 0.6072, 0.5751, 0.9233], ["Zr", 0.9017, 0.7716, 0.5612], ["O", 0.1782, 0.129, 0.6206], ["O", 0.6012, 0.9545, 0.7715], ["O", 0.3194, 0.2746, 0.3515], ["Zr", 0.7831, 0.5283, 0.0144], ["Zr", 0.3798, 0.2782, 0.7792], ["O", 0.253, 0.4945, 0.0975], ["Zr", 0.8213, 0.7249, 0.2303], ["O", 0.7483, 0.5712, 0.3442], ["O", 0.8989, 0.6495, 0.0788], ["O", 0.2344, 0.0389, 0.3525], ["O", 0.719, 0.1408, 0.1084], ["O", 0.5151, 0.4136, 0.0887], ["Zr", 0.6053, 0.2622, 0.0247], ["Zr", 0.613, 0.4735, 0.2597], ["O", 0.3041, 0.1158, 0.9015], ["O", 0.0948, 0.5483, 0.8636], ["Zr", 0.4304, 0.527, 0.959], ["Zr", 0.5924, 0.1292, 0.2848], ["Ba", 0.8215, 0.9223, 0.8542], ["O", 0.9547, 0.856, 0.2012], ["O", 0.7579, 0.644, 0.6051], ["O", 0.507, 0.9028, 0.9963], ["Zr", 0.8908, 0.2418, 0.0176], ["Zr", 0.8653, 0.0206, 0.1959], ["O", 0.7069, 0.1445, 0.5942], ["Zr", 0.1523, 0.0819, 0.9962], ["O", 0.9442, 0.3664, 0.7284], ["O", 0.4757, 0.1912, 0.1474], ["Zr", 0.3738, 0.4456, 0.4584], ["O", 0.7306, 0.872, 0.1577], ["O", 0.1927, 0.2352, 0.1276], ["O", 0.0086, 0.9365, 0.5788], ["O", 0.7384, 0.3958, 0.1334], ["Zr", 0.9647, 0.5546, 0.7431], ["Zr", 0.6339, 0.684, 0.4793], ["O", 0.1945, 0.3267, 0.7772], ["O", 0.7796, 0.9211, 0.6028], ["O", 0.2253, 0.5299, 0.368], ["O", 0.0024, 0.579, 0.562], ["O", 0.3376, 0.3536, 0.9544], ["Zr", 0.3247, 0.1467, 0.5047], ["O", 0.9448, 0.7433, 0.7423], ["O", 0.5293, 0.187, 0.8809], ["Zr", 0.1087, 0.1824, 0.2937], ["Zr", 0.449, 0.0037, 0.8633], ["O", 0.6201, 0.3041, 0.3271], ["O", 0.5309, 0.6722, 0.662], ["O", 0.3238, 0.9544, 0.5476], ["O", 0.4921, 0.0834, 0.4381], ["O", 0.0968, 0.0137, 0.8218], ["O", 0.5495, 0.854, 0.503], ["O", 0.9921, 0.0302, 0.3456], ["O", 0.186, 0.7592, 0.6366], ["O", 0.3286, 0.8821, 0.7824], ["Zr", 0.4121, 0.8963, 0.3879], ["O", 0.4207, 0.4741, 0.2729], ["Zr", 0.6389, 0.5426, 0.7408], ["Ba", 0.1056, 0.7542, 0.9741], ["O", 0.3666, 0.313, 0.5854], ["Zr", 0.3111, 0.6357, 0.2286], ["O", 0.3109, 0.5737, 0.5792], ["Zr", 0.0553, 0.2061, 0.7404], ["O", 0.1641, 0.7254, 0.184], ["O", 0.1713, 0.9603, 0.1234], ["O", 0.9584, 0.413, 0.0189], ["Zr", 0.3512, 0.3281, 0.1682], ["O", 0.5431, 0.5226, 0.4539], ["O", 0.7542, 0.0663, 0.3522], ["Zr", 0.3558, 0.7077, 0.7075], ["O", 0.4799, 0.7306, 0.3055], ["O", 0.4221, 0.6734, 0.0832], ["O", 0.481, 0.4356, 0.7871], ["O", 0.8081, 0.5562, 0.8313], ["O", 0.7433, 0.3223, 0.9097], ["O", 0.0632, 0.2344, 0.9334], ["O", 0.4381, 0.1148, 0.6787], ["Zr", 0.7811, 0.2606, 0.7233], ["O", 0.0265, 0.7605, 0.4139], ["O", 0.9272, 0.1906, 0.5968], ["Zr", 0.1203, 0.8798, 0.2884], ["O", 0.2641, 0.7785, 0.3778], ["O", 0.0747, 0.2946, 0.4127], ["Zr", 0.1451, 0.4029, 0.9586], ["O", 0.8794, 0.1497, 0.8318], ["O", 0.9481, 0.0447, 0.0322], ["Zr", 0.87, 0.0478, 0.5058], ["O", 0.7817, 0.7858, 0.4081]]}, "structure_after_r2scan": {"lattice_angstrom": [[10.995, -0.122, 0.091], [-0.122, 10.972, -0.114], [0.091, -0.114, 11.12]], "sites_fractional": [["Ba", 0.865, 0.3836, 0.4329], ["O", 0.6671, 0.6378, 0.1458], ["O", 0.7198, 0.4097, 0.6476], ["O", 0.9516, 0.2037, 0.1956], ["Zr", 0.5533, 0.8063, 0.1366], ["Zr", 0.1531, 0.6451, 0.4837], ["Zr", 0.1749, 0.9401, 0.6688], ["Zr", 0.5864, 0.0148, 0.6029], ["O", 0.5033, 0.9575, 0.2416], ["O", 0.3236, 0.6155, 0.8523], ["O", 0.6099, 0.5875, 0.9198], ["Zr", 0.8999, 0.7722, 0.5578], ["O", 0.1808, 0.1275, 0.6266], ["O", 0.5945, 0.9485, 0.7641], ["O", 0.3132, 0.2712, 0.351], ["Zr", 0.7788, 0.527, 0.0121], ["Zr", 0.383, 0.2752, 0.7801], ["O", 0.2536, 0.4938, 0.0961], ["Zr", 0.8194, 0.7233, 0.2336], ["O", 0.7491, 0.5713, 0.3458], ["O", 0.8965, 0.6472, 0.0801], ["O", 0.2364, 0.033, 0.3581], ["O", 0.7218, 0.1408, 0.1097], ["O", 0.5216, 0.4146, 0.084], ["Zr", 0.6082, 0.2578, 0.0251], ["Zr", 0.6131, 0.4746, 0.2581], ["O", 0.3039, 0.1115, 0.901], ["O", 0.0924, 0.5604, 0.8643], ["Zr", 0.4361, 0.5269, 0.9581], ["Zr", 0.5949, 0.1301, 0.285], ["Ba", 0.8121, 0.9241, 0.8503], ["O", 0.9553, 0.8536, 0.1998], ["O", 0.7507, 0.6541, 0.6064], ["O", 0.513, 0.9041, 0.9956], ["Zr", 0.8933, 0.2447, 0.0231], ["Zr", 0.8689, 0.0198, 0.1953], ["O", 0.7093, 0.1501, 0.5987], ["Zr", 0.1502, 0.0838, 0.9982], ["O", 0.9541, 0.3687, 0.7395], ["O", 0.4781, 0.1922, 0.1499], ["Zr", 0.3683, 0.4408, 0.4538], ["O", 0.7316, 0.8715, 0.1611], ["O", 0.1968, 0.2297, 0.1302], ["O", 0.0119, 0.9361, 0.5715], ["O", 0.7437, 0.3947, 0.1358], ["Zr", 0.9669, 0.5594, 0.7408], ["Zr", 0.6288, 0.6862, 0.4806], ["O", 0.1995, 0.3308, 0.7793], ["O", 0.7812, 0.9262, 0.6013], ["O", 0.2211, 0.5269, 0.362], ["O", 0.9942, 0.5771, 0.5581], ["O", 0.3406, 0.3513, 0.9553], ["Zr", 0.3243, 0.1446, 0.5073], ["O", 0.9438, 0.7496, 0.7369], ["O", 0.5337, 0.1803, 0.8827], ["Zr", 0.1168, 0.1791, 0.2966], ["Zr", 0.4478, 0.9981, 0.8638], ["O", 0.6211, 0.3061, 0.3285], ["O", 0.5248, 0.6666, 0.6596], ["O", 0.3232, 0.9531, 0.5513], ["O", 0.4938, 0.0839, 0.4394], ["O", 0.0927, 0.0132, 0.8226], ["O", 0.5449, 0.854, 0.5031], ["O", 0.9935, 0.0291, 0.3451], ["O", 0.1819, 0.7538, 0.6353], ["O", 0.3233, 0.875, 0.7853], ["Zr", 0.4093, 0.8954, 0.3892], ["O", 0.4196, 0.4722, 0.2691], ["Zr", 0.6422, 0.5463, 0.7384], ["Ba", 0.0828, 0.7665, 0.9818], ["O", 0.3689, 0.3126, 0.5841], ["Zr", 0.3095, 0.6348, 0.2261], ["O", 0.3022, 0.5679, 0.5742], ["Zr", 0.0582, 0.2064, 0.7464], ["O", 0.1717, 0.7324, 0.1773], ["O", 0.1647, 0.97, 0.1303], ["O", 0.9625, 0.4165, 0.0184], ["Zr", 0.3522, 0.3268, 0.1619], ["O", 0.5384, 0.5232, 0.4497], ["O", 0.7577, 0.0743, 0.3528], ["Zr", 0.3501, 0.7, 0.7062], ["O", 0.4753, 0.7315, 0.3024], ["O", 0.4243, 0.6728, 0.0812], ["O", 0.4933, 0.4276, 0.7883], ["O", 0.8112, 0.5619, 0.8313], ["O", 0.7446, 0.3312, 0.9133], ["O", 0.0683, 0.2374, 0.9383], ["O", 0.4396, 0.1151, 0.6801], ["Zr", 0.7878, 0.2664, 0.7279], ["O", 0.0212, 0.752, 0.4066], ["O", 0.9313, 0.1897, 0.6065], ["Zr", 0.1198, 0.878, 0.2906], ["O", 0.2596, 0.7756, 0.3793], ["O", 0.0691, 0.288, 0.4159], ["Zr", 0.146, 0.4142, 0.9529], ["O", 0.8776, 0.1552, 0.8396], ["O", 0.9467, 0.0407, 0.0301], ["Zr", 0.874, 0.0506, 0.5053], ["O", 0.7778, 0.7901, 0.4085]]}, "run_times": ["r²SCAN and HSE06 on the channel's crystal in our DFT code (8 atoms): 8 s on 16 vCPUs (Intel Xeon).", "melt, quench and vibrations of the glass with PET-MAD, 6 runs (99 atoms): 1,685 to 2,262 s each on 4 vCPUs (AMD EPYC, Intel Xeon).", "r²SCAN relaxation of the glass in our DFT code, 6 runs (99 atoms): 126 to 374 s each on 16 vCPUs (AMD EPYC).", "levels of the glass in our DFT code, once with HSE06 and twice with dielectric-dependent PBE0, 6 runs (99 atoms): 277 to 723 s each on 16 vCPUs (AMD EPYC, Intel Xeon).", "melt and quench of the insulator on the channel with PET-MAD, 10 runs (270 atoms): 706 to 1,478 s each on 16 vCPUs (AMD EPYC, Intel Xeon).", "r²SCAN relaxation of the stack in our DFT code, 10 runs (366 atoms): 231 to 493 s each on 16 vCPUs (AMD EPYC, Intel Xeon)."]}